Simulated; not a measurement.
{"formula": "C4H7ONICl", "space_group": "P-1", "property": "band gap", "method": {"name": "HSE06, without phonons or spin–orbit coupling, but for the values that name the coupling", "program": "dft", "known_error": ""}, "notes": ["HSE06's band edges were sought on its k-mesh, at points where the ground state's bands lie at or near their edges, and where its own levels pointed to a narrower gap. So a place that symmetry doesn't fix is usually taken from those bands, and is only rough.", "The change that spin–orbit coupling makes to the gap is from HSE06 made self-consistent with it.", "Coordinates of k are in the reciprocal axes of the conventional cell."], "structure": {"cell": {"a": 5.574, "b": 6.957, "c": 10.016, "alpha": 94.8, "beta": 105.97, "gamma": 107.57}, "sites": [["C", "2i", 0.0259, 0.31, 0.0358], ["C", "2i", 0.0601, 0.2942, 0.6616], ["C", "2i", 0.1023, 0.256, 0.8094], ["C", "2i", 0.1254, 0.5029, 0.1467], ["H", "2i", 0.1482, 0.7268, 0.3904], ["H", "2i", 0.1064, 0.4589, 0.2456], ["H", "2i", 0.1184, 0.1887, 0.6019], ["H", "2i", 0.1517, 0.2173, 0.0645], ["H", "2i", 0.1771, 0.7812, 0.9713], ["H", "2i", 0.1781, 0.4509, 0.6601], ["H", "2i", 0.3357, 0.5851, 0.1626], ["O", "2i", 0.2105, 0.129, 0.8557], ["N", "2i", 0.0238, 0.3609, 0.8971], ["I", "2i", 0.3921, 0.942, 0.7298], ["Cl", "2i", 0.4065, 0.2491, 0.3955]], "relaxed_in": "r²SCAN+rVV10", "starting_structure": "a measured one from the Crystallography Open Database"}, "values": {"band_gap_eV": 3.88, "gap_type": "indirect, but nearly direct", "valence_top_at": "zone-boundary point k = (0.5, 0, 0)", "conduction_bottom_at": "near k = (0.39, 0.21, −0.06)", "least_direct_gap_eV": 3.9, "least_direct_gap_at": "zone-boundary point k = (0.5, 0, 0)", "band_gap_with_spin_orbit_eV": 3.8, "least_direct_gap_with_spin_orbit_eV": 3.81}, "ground_state": {"method": "r²SCAN+rVV10", "program": "dft", "energy_above_hull_meV_per_atom": 228, "band_gap_eV": 2.96, "band_gap_with_spin_orbit_eV": 2.89, "magnetic_order": "none"}, "notes_on_the_results": {"notes": ["At their nearest, the two edges' k-points lie 0.21 Å⁻¹ apart."]}, "run_times": {"this_property": ["HSE06 single point with band energies, 2 runs (30 atoms): 14 s (12 k-points, bands at 3 k-points) and 26 s (30 k-points, bands at 7 k-points) on 16 vCPUs (AMD EPYC).", "HSE06+SOC single point with band energies (30 atoms, 12 k-points, bands at 3 k-points): 1.8 min on 16 vCPUs (AMD EPYC).", "Together these used 39 vCPU-minutes."]}}